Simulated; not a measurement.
{"formula": "TiV3O8", "space_group": "Cc", "property": "piezoelectric response", "method": {"name": "r²SCAN+U (U = 1.4 eV on Ti and 1 eV on V), from the Berry phases and stresses of strained cells, the Born charges and the vibrations at Γ, at 0 K, with those charges from Berry phases, and with the electronic permittivity in HSE06, in its magnetic order", "program": "dft", "known_error": "In our tests of r²SCAN on three crystals like wurtzite, d₃₃ was 2 to 20% from the measured one, and a soft crystal's coefficients, or those whose electrons' and atoms' parts largely cancel, can be much further off; none of those tests was on a magnet."}, "notes": ["Perturbation theory here doesn't take r²SCAN with spin, so the electronic permittivity, on which k² and g rest in part, is HSE06's. In our tests HSE06's electronic permittivity was 5% below the measured one in MnO, and 7 to 25% below PBEsol+U's in four oxides.", "The coefficients are the independent ones of one domain, in Voigt's notation, with x along a and y in the plane of a and b. e is for a held strain, and d for a free crystal. Both change sign in the inverted crystal.", "The remaining notes are on the crystal's structure and ground state.", "r²SCAN+U can choose the wrong magnetic order, or give one to a crystal that really has none.", "A U can give moments to a compound with one d electron that really has none, as it does the metal SrVO₃, and VO₂, whose ions really pair."], "caution": "Some of these results are doubtful; see the notes after them.", "structure": {"cell": {"a": 12.207, "b": 3.712, "c": 12.876, "beta": 107.42}, "sites": [["Ti", "4a", 0, 0.005, 0], ["V", "4a", 0.0869, 0.0465, 0.2916], ["V", "4a", 0.2915, 0.0505, 0.9815], ["V", "4a", 0.3818, 0.0007, 0.2733], ["O", "4a", 0.0519, 0.4941, 0.7898], ["O", "4a", 0.0569, 0.0002, 0.14], ["O", "4a", 0.1335, 0.0014, 0.4539], ["O", "4a", 0.2467, -0.0047, 0.8243], ["O", "4a", 0.3221, 0.497, 0.4901], ["O", "4a", 0.3248, -0.0005, 0.1399], ["O", "4a", 0.4246, 0.4984, 0.8105], ["O", "4a", 0.4531, 0.0036, 0.9672]], "relaxed_in": "r²SCAN+U (U = 1.4 eV on Ti and 1 eV on V)", "starting_structure": "a calculated one from the Alexandria database"}, "values": {"largest_longitudinal_e_C_per_m2": 0.47, "largest_longitudinal_d_pC_per_N": 3.1, "largest_shear_d_pC_per_N": 4.1, "size_of_hydrostatic_d_pC_per_N": 1.2, "largest_longitudinal_g_mV_m_per_N": 17.2, "largest_thickness_coupling_k2_percent": 0.5, "largest_shear_thickness_coupling_k2_percent": 0.7, "largest_clamped_film_e31f_C_per_m2": 0.51, "largest_harvesting_figure_GPa": 1.5, "e_C_per_m2": {"e11": 0.45, "e12": -0.33, "e13": -0.17, "e15": -0.03, "e24": 0.09, "e26": 0.03, "e31": -0.21, "e32": -0.1, "e33": -0.31, "e35": -0.01}, "d_pC_per_N": {"d11": 3.0, "d12": -2.2, "d13": -1.1, "d15": -0.9, "d24": 1.5, "d26": 0.7, "d31": -0.4, "d32": 0.3, "d33": -1.0, "d35": -0.5}, "elastic_constants_GPa": {"C11": 278, "C12": 112, "C13": 132, "C22": 246, "C23": 120, "C33": 289, "C44": 59.2, "C55": 50.2, "C66": 53.9, "C15": -3.8, "C25": -8.1, "C35": -9.0, "C46": -5.0}}, "ground_state": {"method": "r²SCAN+U", "program": "dft", "energy_above_hull_meV_per_atom": 23, "magnetic_order": "ferromagnetic"}, "notes_on_the_results": {"notes": ["Those differ slightly, which adds to the error of any difference between the runs, and can by itself fail a check.", "The longitudinal e is largest in size along (x, y, z) = (−0.99, 0.00, 0.15), at −0.47 C/m². Of that, +0.25 comes from the electrons with the atoms held, and −0.72 from the atoms' shifts.", "A plate's most nearly longitudinal thickness vibration has a coupling k² of up to 0.5%, with the plate's normal along (x, y, z) = (−0.98, 0.00, 0.17). Along it, the static permittivity with the cell held is 20.0, and the stiffness against stretching is 278 GPa. A shear thickness vibration's k² is up to 0.7%, with the normal along (x, y, z) = (−0.76, 0.59, 0.27). Its motion is along (x, y, z) = (0.61, 0.74, 0.29), with an e of 0.30 C/m² in size and a stiffness at zero field of 73.1 GPa. The static permittivity along that normal is 19.7.", "In a film that its substrate holds in the plane, the transverse coefficient e₃₁,f, which is the charge on its faces for a stretch in the plane, is up to 0.51 C/m² in size, with the film's normal along a. With that normal, e₃₁,f is −0.51 C/m² for a stretch along (x, y, z) = (0.00, 1.00, 0.00), against −0.39 for one across that. Of the −0.51, +0.24 comes from the electrons with the atoms held, and −0.75 from the atoms' shifts, to which the vibration at 242 cm⁻¹ (82% O and 15% V, by kinetic energy) gives −0.44. The harvesting figure e₃₁,f²/ε is up to 1.5 GPa, with the normal along (x, y, z) = (1.00, 0.00, 0.04), where the film's relative permittivity is 19.9.", "In size, the largest longitudinal d is 3.1 pC/N, along (x, y, z) = (−0.99, 0.00, 0.10). The largest voltage coefficient g of a plate with electrodes on its faces, which is d over the free crystal's permittivity, both along its normal, is 17.2 mV m/N, along (x, y, z) = (−1.00, 0.00, 0.10). The largest shear coefficient of any cut is 4.1 pC/N in size, with the field along (x, y, z) = (−0.77, 0.58, 0.26), and the shear in a plane that contains the field. The hydrostatic coefficient, which is the polarisation that an equal pressure on all sides gives, is 1.2 pC/N in size.", "For comparison, the crystal was relaxed again and calculated wholly in PBEsol, with a U of 2.4 eV on V. Its volume there is 0.8% smaller. Its gap on the k-mesh is then 0.36 eV. That gives a largest longitudinal e of 0.49 C/m² and d of 3.1 pC/N. That relaxation, and any run in PBEsol with phonons or Berry phases, count in this record's times, but not in its values."]}, "run_times": {"this_property": ["r²SCAN+U finite-difference Γ-point phonons with their ground state (24 atoms, 108 k-points, spin-polarised): 74 min on 16 vCPUs (AMD EPYC).", "r²SCAN+U single point with Berry-phase polarisation, 73 runs (24 atoms, 10×10×10 k-mesh, spin-polarised): 9.6 to 30 min each on 32 vCPUs, summing to 23 h.", "HSE06 single point (24 atoms, 36 k-points, spin-polarised): 7.8 min on 16 vCPUs (AMD EPYC).", "HSE06 DFPT permittivity and Born charges with their ground state (24 atoms, 36 k-points, spin-polarised): 94 min on 32 vCPUs (AMD EPYC).", "r²SCAN+U single point with Berry-phase polarisation, 9 runs (24 atoms, 12×12×12 k-mesh, spin-polarised): 4.7 to 13 min each on 32 vCPUs, summing to 71 min.", "PBEsol+U single point, 4 runs (24 atoms, spin-polarised): from 16 s (25 k-points, light settings) to 30 s (36 k-points) on 4 vCPUs (AMD EPYC), summing to 90 s.", "PBEsol+U single point, 2 runs (24 atoms, spin-polarised): 34 s (192 k-points) and 36 s (144 k-points) on 16 vCPUs (AMD EPYC).", "PBEsol+U search for the lowest filling of the orbitals, 2 runs (24 atoms, 12 k-points, spin-polarised, light settings): 17 to 92 s each on 4 vCPUs (AMD EPYC).", "PBEsol+U relaxation (24 atoms, 80 k-points, spin-polarised, 7 steps): 45 s on 16 vCPUs (AMD EPYC).", "PBEsol+U single point with band energies, 3 runs (24 atoms, 144 k-points, spin-polarised): from 28 s (bands at 15 k-points) to 68 s (bands at 156 k-points) on 16 vCPUs (AMD EPYC), summing to 2.4 min.", "PBEsol+U DFPT Γ-point phonons, permittivity and Born charges with their ground state (24 atoms, 108 k-points, further k-points of its own for the field's response, spin-polarised): 6.3 min on 16 vCPUs (AMD EPYC).", "PBEsol+U single point with Berry-phase polarisation, 9 runs (24 atoms, 12×12×12 k-mesh, spin-polarised): 3.1 to 8.0 min each on 32 vCPUs, summing to 44 min.", "Together these used 879 vCPU-hours."]}}